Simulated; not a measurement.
{"material": "amorphous In₂₀Ga₈S₆₆Se₆", "nominal_atomic_percent": {"Ga": 8.0, "In": 20.0, "S": 66.0, "Se": 6.0}, "how_its_cells_were_made": "A learned potential (a NEP) cooled 6 melts of about 100 atoms (starting temperature 1200 K) at 0.7 K/ps, under 0.3 GPa, and another, PET-MAD, annealed them. VASP, in r²SCAN+rVV10 without spin, then relaxed each glass's atoms and volume at 0 K. The melts were cooled under a load, which was chosen to bring six trial glasses near their measured densities. So fast a quench leaves more disorder than a real glass has, and the composition may really crystallise or unmix.", "cell": "Number 4 of 6. One cell's values scatter about the glass's.", "atoms_in_the_cell": {"Ga": 8, "In": 20, "S": 66, "Se": 6}, "structure": {"method": "A learned potential's quench, last relaxed in r²SCAN+rVV10 by our DFT code.", "cubic_cell_side_angstrom": 13.625, "positions_angstrom": {"Ga": [[8.91, 0.97, 8.54], [9.79, 12.86, 5.5], [13.2, 11.71, 7.43], [0.67, 1.84, 6.94], [2.82, 7.67, 10.15], [7.3, 9.92, 4.69], [1.34, 7.7, 4.33], [11.42, 9.79, 4.73]], "In": [[3.52, 0.3, 3.77], [11.11, 2.47, 5.81], [6.19, 1.95, 10.4], [13.19, 2.96, 12.78], [6.69, 12.6, 2.73], [10.11, 2.01, 11.97], [3.15, 4.56, 12.96], [1.4, 4.03, 2.52], [3.72, 10.26, 3.5], [11.9, 6.31, 5.03], [12.78, 6.83, 11.51], [0.06, 8.32, 8.49], [3.81, 0.9, 13.26], [11.63, 4.31, 8.85], [2.41, 4.58, 9.4], [4.44, 11.24, 10.92], [4.86, 4.02, 2.24], [6.38, 13.05, 6.9], [3.72, 10.29, 7.07], [2.63, 0.51, 9.33]], "S": [[6.51, 3.89, 5.36], [2.3, 9.75, 1.49], [11.1, 7.97, 12.92], [12.06, 0.83, 12.75], [6.54, 7.29, 12.65], [2.01, 11.47, 11.53], [5.56, 10.49, 13.06], [7.17, 4.19, 11.23], [8.86, 12.52, 7.55], [8.86, 10.23, 11.89], [8.8, 11.5, 3.97], [13.17, 8.42, 5.68], [12.01, 11.93, 5.42], [0.77, 4.93, 11.81], [8.22, 2.0, 1.6], [0.34, 3.38, 8.62], [6.24, 10.51, 6.6], [0.71, 5.52, 4.53], [10.96, 1.81, 8.26], [12.67, 3.77, 1.65], [8.17, 4.95, 9.61], [0.92, 8.44, 2.15], [4.01, 5.88, 10.97], [2.05, 6.78, 8.15], [11.24, 9.39, 2.52], [1.11, 12.08, 1.12], [8.1, 7.22, 0.53], [8.83, 3.29, 0.23], [5.24, 3.12, 13.58], [8.33, 7.93, 4.76], [10.67, 6.06, 2.88], [9.62, 6.49, 13.08], [7.73, 9.87, 10.23], [6.84, 1.76, 7.94], [9.95, 8.46, 5.92], [6.06, 10.14, 2.76], [11.12, 4.17, 11.32], [5.08, 8.52, 13.33], [2.75, 11.93, 5.04], [12.16, 10.69, 10.65], [7.3, 6.7, 8.91], [1.86, 2.47, 0.26], [4.27, 12.99, 1.61], [1.89, 13.51, 11.69], [13.38, 2.05, 4.96], [5.55, 13.52, 11.78], [8.54, 8.35, 9.06], [3.08, 5.72, 1.57], [10.62, 4.8, 6.52], [9.48, 1.23, 4.58], [11.74, 10.35, 8.64], [0.94, 8.56, 11.07], [11.46, 11.24, 1.6], [6.55, 5.07, 3.67], [1.34, 10.38, 7.85], [3.63, 2.56, 10.37], [11.8, 6.83, 9.21], [5.37, 4.67, 6.85], [3.02, 1.76, 6.88], [8.51, 0.68, 10.75], [4.35, 12.5, 8.51], [12.21, 5.8, 1.58], [0.26, 0.06, 8.34], [3.24, 2.76, 3.68], [12.98, 11.05, 0.32], [5.97, 0.44, 4.61]], "Se": [[3.53, 8.22, 5.12], [0.48, 13.19, 2.77], [8.09, 0.02, 0.72], [3.22, 4.01, 6.75], [10.37, 11.75, 11.33], [4.56, 9.08, 9.37]]}}, "density": {"method": "The volume that VASP's r²SCAN+rVV10 gave after the learned potential's quench.", "known_error": "It was about 4% under the measured density in 32 chalcogenide glasses and films.", "g_per_cm3": 3.57}, "thermal_conductivity": {"method": "Calculated by the harmonic theory of Allen and Feldman, in r²SCAN+rVV10 without spin, by our plane-wave PAW DFT code. That relaxed the cell's atoms again at its volume, to 0.003 eV/Å, and found its force constants by perturbation theory, at 420 eV and Γ. They were interpolated to 4×4×4 wavevectors. The long-ranged forces of the Born charges are left out in this cell, where the filled and empty levels at that k-point, which may be a defect's, lie within 0.5 eV, and the levels there are smeared by 0.05 eV. A mode's diffusivity sums its couplings to the others by the heat flux, and we gave that sum's delta function a Gaussian's standard deviation of 0.6 meV, which is four spacings of the lower half of the modes. The modes have Bose–Einstein statistics, and the structure is frozen at every temperature. Anharmonicity, the long free paths of sound waves, any electrons' heat and a film's interfaces are left out.", "known_error": "It usually reads low, and it failed its check on changes. For about 35 chalcogenide glasses and films at room temperature, it gave a median of about 0.75 of the measured value, and 0.6 to 1.15 for eight in ten. Most bulk selenides read about 0.7, as did Ge₂Sb₂Te₅, the best-measured film, while one laboratory's films and two Te-rich glasses mostly read high. It followed the changes among bulk Ge–Ga–Se glasses, but among like tellurides it did worse than assuming none. Other temperatures are unchecked, and many such glasses soften or crystallise below 600 K.", "at_300_k_w_per_m_k": 0.194, "along_x_y_and_z_at_300_k_w_per_m_k": [0.196, 0.209, 0.177], "by_temperature_w_per_m_k": {"100 K": 0.16, "150 K": 0.178, "200 K": 0.187, "250 K": 0.191, "300 K": 0.194, "400 K": 0.197, "500 K": 0.198, "600 K": 0.199}}, "run_times": ["r²SCAN+rVV10 relaxation, perturbation theory and Allen–Feldman sums in our DFT code (100 atoms): 735 s on 16 vCPUs (AMD EPYC)."]}